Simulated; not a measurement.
{"formula": "MnIn(BF4)F2", "space_group": "C2", "property": "effective masses", "method": {"name": "r²SCAN+U without spin–orbit coupling or phonons, as the bare bands' conductivity masses, averaged over each edge's carriers at 300 K", "program": "The DFT code and BoltzTraP2 26.3.1"}, "notes": ["A carrier's mass is the harmonic mean over directions.", "The distance to the next band is the least at one k-point, among the states within 0.1 eV of the edge.", "A density-of-states mass is that of one band with both spins which would hold as many carriers.", "Spin–orbit coupling on its heavy atoms can change the masses markedly.", "The moments are held in their order, which a real crystal may have lost at 300 K. Another order, even of nearly the same energy, can halve or double a heavy mass.", "These masses can depend strongly on the U, and with the same U two codes differed by a quarter in one of our tests. Real carriers in such a crystal may hop as small polarons, which are left out.", "Coordinates of k are in the reciprocal axes of the conventional cell.", "The remaining notes are on the crystal's structure and ground state.", "In our tests on five chlorides and bromides, the gap in r²SCAN with a U was up to 1.5 eV too narrow. We have tested no fluoride, whose gap may be several eV too narrow.", "r²SCAN+U can choose the wrong magnetic order, or give one to a crystal that really has none."], "caution": "Some of these results are doubtful; see the notes after them.", "values": {"electron_mass_mₑ": 0.79, "electron_masses_by_direction_mₑ": {"at 4° from c": 0.57, "along b": 0.93, "at 4° from the normal to the bc plane": 1.1}, "electron_density_of_states_mass_mₑ": 0.61, "effective_density_of_conduction_states_at_300_K_per_cm3": 1.2e+19, "conduction_bottom_at": "zone-boundary point k = (0, 0, 0.5)", "distance_to_the_next_conduction_band_of_its_spin_eV": 0.9, "distance_to_the_conduction_bottom_of_the_other_spin_eV": 0.03, "hole_mass_mₑ": 4.0, "hole_masses_by_direction_mₑ": {"along b": 2.5, "at 16° from [101]": 4.5, "at 3° from [10−1]": 7.6}, "hole_density_of_states_mass_mₑ": 4.4, "effective_density_of_valence_states_at_300_K_per_cm3": 2.3e+20, "valence_top_at": "near k = (0.33, 1, −0.33)", "distance_to_the_next_valence_band_of_its_spin_eV": 0.5, "distance_to_the_valence_top_of_the_other_spin_eV": 0.24}, "structure": {"cell": {"a": 5.193, "b": 9.758, "c": 6.492, "beta": 103.93}, "sites": [["Mn", "2a", 0, 0, 0], ["In", "2b", 0, 0.6518, 0.5], ["B", "2a", 0, 0.3004, 0], ["F", "4c", 0.1141, 0.214, 0.8731], ["F", "4c", 0.1992, 0.3829, 0.1244], ["F", "4c", 0.2428, 0.4958, 0.7261]], "relaxed_in": "r²SCAN+U (U = 1.7 eV on Mn)", "starting_structure": "a calculated one from the Alexandria database"}, "ground_state": {"method": "r²SCAN+U", "program": "dft", "energy_above_hull_meV_per_atom": 120, "magnetic_order": "ferromagnetic", "kind_of_order_is_decided_in_this_method": false}, "notes_on_the_results": {"notes": ["The remaining notes are on the crystal's structure and ground state.", "The magnetic order is undecided, since the lowest states are too close to rank with confidence.", "The gap depends on the order: in r²SCAN+U and on the same k-points, another state, with opposed spins and no net moment, has a gap that is 0.08 eV wider."], "on_the_method": {"known_error": "We have no test on magnets or on bands as narrow as its holes', whose masses depend strongly on the functional and the U, and whose real carriers often hop as small polarons."}}, "run_times": {"this_property": ["r²SCAN+U single point with band energies, 6 runs (9 atoms, 294 k-points, spin-polarised): from 12 s (bands at 1 k-point) to 40 s (bands at 320 k-points) on 16 vCPUs (AMD EPYC), summing to 2.5 min.", "BoltzTraP2, band interpolation and Boltzmann transport (9 atoms, 5 bands, 628 irreducible k-points): 12 s on 4 vCPUs (AMD EPYC).", "Together these used 40 vCPU-minutes."]}}